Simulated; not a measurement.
{"formula": "LaY2ScSe6", "space_group": "R3", "property": "relaxed structure and formation energy", "method": {"name": "r²SCAN+rVV10", "program": "dft"}, "notes": ["A learned potential took the relaxation's first steps, and DFT finished it. No distortion of lower symmetry was looked for, except any that an order of spins or orbitals brings, so the crystal may be unstable against one.", "The hull is built from a list of measured and predicted phases of these elements, in the same method. Most of those were relaxed by a learned potential and then loosely by DFT, which in a few left the potential's cell as it was.", "In our tests the cohesive energies of 22 transition metals missed by 0.4 eV per atom on average, and a compound carries its elements' errors in proportion.", "A label such as Y1 counts that element's sites, in the structure's order.", "Our list of phases has no other structure of this formula, so none was compared.", "The gap in r²SCAN+rVV10 is typically 20 to 30% too narrow, by our tests."], "structure": {"cell": {"a": 7.167, "c": 19.195}, "sites": [["La", "3a", 0, 0, 0], ["Y", "3a", 0, 0, 0.2009], ["Y", "3a", 0, 0, 0.7089], ["Sc", "3a", 0, 0, 0.5116], ["Se", "9b", 0.0081, 0.3584, 0.7744], ["Se", "9b", 0.055, 0.6898, 0.2715]], "relaxed_in": "r²SCAN+rVV10", "before_relaxation": {"source": "a calculated one from the Alexandria database", "space_group": "R3", "cell": {"a": 7.223, "c": 19.33}, "sites": [["La", "3a", 0, 0, 0], ["Y", "3a", 0, 0, 0.1999], ["Y", "3a", 0, 0, 0.7075], ["Sc", "3a", 0, 0, 0.5109], ["Se", "9b", 0.0088, 0.3596, 0.7731], ["Se", "9b", 0.0539, 0.6878, 0.2703]]}}, "values": {"formation_energy_eV_per_atom": -2.104, "energy_above_hull_meV_per_atom": 90, "cohesive_energy_eV_per_atom": 5.44, "band_gap_eV": 2.2, "gap_is_direct": false, "least_direct_gap_eV": 2.32, "density_g_per_cm3": 4.87, "volume_Å3_per_atom": 28.47, "magnetic_order": "none", "dimensions_of_bonding": 3, "is_polar": true, "nearest_neighbours_Å": {"Sc–Se": 2.72, "Y–Se": 2.79, "La–Se": 2.93}, "neighbours": {"La": "6 Se (3 at 2.93 and 3 at 3.07 Å) [LaSe₆ octahedron, angles 80 to 105°]", "Y1": "6 Se (3 at 2.79 and 3 at 2.89 Å) [YSe₆ octahedron, angles 81 to 98°]", "Y2": "6 Se (3 at 2.83 and 3 at 2.89 Å) [YSe₆ octahedron, angles 77 to 102°]", "Sc": "6 Se (3 at 2.72 and 3 at 2.75 Å) [ScSe₆ octahedron, angles 82 to 97°]", "Se1": "1 Sc at 2.72 Å, 2 Y at 2.83 and 2.89 Å and 1 La at 3.07 Å", "Se2": "1 Sc at 2.75 Å, 2 Y at 2.79 and 2.89 Å and 1 La at 2.93 Å"}, "shortest_distances_of_other_pairs_Å": {"Y–Sc": 3.79, "La–Y": 3.86}, "lowest_mixture_of_other_formulas": [{"formula": "LaY3Se6", "space_group": "P2_1/m", "share_of_atoms": 0.667, "formation_energy_eV_per_atom": -2.25, "structure_is_by_analogy": true}, {"formula": "Sc2Se3", "space_group": "Fddd", "share_of_atoms": 0.167, "formation_energy_eV_per_atom": -1.976, "structure_is_from": "the Materials Project"}, {"formula": "LaScSe3", "space_group": "Pnma", "share_of_atoms": 0.167, "formation_energy_eV_per_atom": -2.188, "structure_is_from": "our own calculations"}], "energy_above_that_mixture_meV_per_atom": 90}, "notes_on_the_results": {"notes": ["Through its 6 Se, La shares a face with 1 Y, edges with 3 Y, and corners with 3 Y and 6 Sc. Through its 6 Se, Y1 shares a face with 1 La, edges with 3 Sc, and corners with 3 La and 6 Y (Y–Se–Y 128 to 139°). Through its 6 Se, Y2 shares a face with 1 Sc, edges with 3 La, and corners with 6 Y (Y–Se–Y 128 to 139°) and 3 Sc. Through its 6 Se, Sc shares a face with 1 Y, edges with 3 Y, and corners with 6 La and 3 Y.", "The formation energy is relative to double hcp La, hcp Y (ferromagnetic in r²SCAN+rVV10, unlike the real metal; the moments lower that metal by about 40 meV per Y atom), hcp Sc (ferromagnetic in r²SCAN+rVV10, unlike the real metal; the moments lower that metal by about 40 meV per Sc atom) and trigonal Se.", "No moments survive from a start with parallel spins.", "The band gap is indirect, from Γ to a point near k = (0.61, −0.27, 0.08). The least direct gap lies at Γ. Here k is in the reciprocal axes of the conventional cell."], "on_the_method": {"known_error": "On compounds with a large volume per atom in our tests, it missed measured formation enthalpies by 0.06 eV per atom and volumes by 1.7% on average. Its competing phases and elements may have used any of our builds. Put on one zero, their energies agreed within 0.13 meV per atom in nine of ten, but about one magnetic run in fifty ended in another state."}}, "run_times": {"relaxation_and_ground_state": ["The learned potential PET-MAD, first guess at the structure, which DFT may not use (10 atoms): 18 s on 4 vCPUs (AMD EPYC).", "r²SCAN+rVV10 single point, 2 runs (10 atoms): 19 s (50 k-points, spin-polarised) and 23 s (162 k-points) on 4 vCPUs (AMD EPYC).", "r²SCAN+rVV10 relaxation (10 atoms, 50 k-points, 5 steps): 12 s on 16 vCPUs (AMD EPYC).", "r²SCAN+rVV10 single point with band energies, 3 runs (10 atoms, 50 k-points): from 15 s (bands at 15 k-points) to 23 s (bands at 41 k-points) on 4 vCPUs (AMD EPYC), summing to 56 s.", "Together these used 11 vCPU-minutes."]}}